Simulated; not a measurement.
{"formula": "CuPdTe2", "space_group": "C2/m", "property": "orbital make-up of the electronic states", "method": {"name": "r²SCAN, with Löwdin's projections of the states", "program": "our DFT code", "known_error": "In our tests on 61 crystals, our DFT code and VASP agreed within 0.05 eV on a centre and 1 point on a share nine times in ten, but another choice of orbitals often changes a share by 10 to 60% of itself, and typically moves a centre by 0.1 eV, or by 0.3 for an early metal's d and 0.7 for a metal's p."}, "notes": ["Our DFT code projects the states on free atoms' orbitals, made orthogonal by Löwdin's method, and our own script averages over energy, so counts and shares are approximate.", "A shell's centre is the mean energy of the middle 80% of its filled states, over all its element's atoms, and its marks are the means around their 10% and 90% points. Its count includes its share of the bonds, so a formally empty shell has one too.", "Energies are from the Fermi level, and states are counted down to −12 eV, or −17 for Te 5s and Te 5p. A shell may have gaps between its marks, so its centre is a mean and needn't be a level. Weight in a distant band can pull a mark far out, and the centre too.", "Densities of states are of both spins, and are converged to about 5%, except beside narrow peaks and in dips. Those at the Fermi level are averaged over about 0.1 eV, so beside a steep edge they take in its tail.", "The rest of the states lies in shells that aren't named, such as most elements' outer s, or in no orbital, as between the atoms. Most metals' empty p shells aren't projected on, so their neighbours' counts and shares take in part of that weight.", "These states are calculated without spin–orbit coupling, which would split Te 5p."], "structure": {"cell": {"a": 12.867, "b": 4.055, "c": 7.786, "beta": 116.75}, "sites": [["Cu", "4i", 0.1221, 0, 0.7784], ["Pd", "2a", 0, 0, 0], ["Pd", "2d", 0, 0.5, 0.5], ["Te", "4i", 0.1059, 0, 0.4152], ["Te", "4i", 0.348, 0, 0.9666]], "relaxed_in": "r²SCAN", "starting_structure": "a calculated one from the Alexandria database"}, "values": {"filled_shells": {"Cu 3d": {"electrons_per_atom": 9.7, "centre_eV": -2.97, "lower_mark_eV": -4.2, "upper_mark_eV": -1.8}, "Pd 4d": {"electrons_per_atom": 9.3, "centre_eV": -3.11, "lower_mark_eV": -5.0, "upper_mark_eV": -1.5}, "Te 5s": {"electrons_per_atom": 1.9, "centre_eV": -11.62, "lower_mark_eV": -12.7, "upper_mark_eV": -6.4}, "Te 5p": {"electrons_per_atom": 4.3, "centre_eV": -3.37, "lower_mark_eV": -5.8, "upper_mark_eV": -0.6}}, "states_at_the_fermi_level_per_eV_per_atom": 0.45, "mean_states_per_eV_per_atom_in_ranges_from_the_fermi_level": {"−1.5 to 0 eV": 0.61, "−0.3 to 0 eV": 0.48, "0 to 0.3 eV": 0.38, "0 to 1.5 eV": 0.39}, "shares_at_the_fermi_level_percent": {"Te 5p": 62, "Pd 4d": 18, "Cu 3d": 10, "Te 5s": 3, "the rest": 7}, "states_at_the_fermi_level_per_eV_per_atom_of_its_element": {"Cu 3d": 0.18, "Pd 4d": 0.32, "Te 5s": 0.024, "Te 5p": 0.55}}, "ground_state": {"method": "r²SCAN", "program": "our DFT code", "energy_above_hull_meV_per_atom": 59, "magnetic_order": "none"}, "notes_on_the_results": {"notes": ["Within 1.5 eV of the Fermi level the density of states, per eV and atom and averaged over about 0.1 eV, is highest (0.77) at −0.80 eV. Within 1.5 eV of the Fermi level it is lowest (0.32) at +0.30 eV."]}, "run_times": {"this_property": ["Our DFT code, r²SCAN single point with density of states (8 atoms, 405 k-points, 2,890-point k-mesh for the density of states): 55 s on 16 vCPUs (AMD EPYC)."]}}